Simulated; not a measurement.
{"formula": "YPdAgIn", "space_group": "F-43m", "property": "Bader charges", "method": {"name": "r²SCAN, with Bader's analysis of the density", "program": "our DFT code", "known_error": "In our tests on over 100 crystals, our DFT code's and VASP's mean charges of an element differed by 0.01 e in the median, and by about 0.3 e at most, in perchlorates, where our DFT code's match a calculation with all the electrons."}, "notes": ["A Bader charge is not an oxidation state: in a salt it's usually smaller, and in an alloy it also counts how the atoms share the space.", "Our own script averages the atoms' charges, and gives any maximum of the density on a bond between two like atoms of a non-metal or metalloid to those atoms.", "Electrons between the atoms, as in an electride, count as an atom's unless the density has a maximum there."], "structure": {"cell": {"a": 6.854}, "sites": [["Y", "4a", 0, 0, 0], ["Pd", "4c", 0.25, 0.25, 0.25], ["Ag", "4d", 0.75, 0.75, 0.75], ["In", "4b", 0.5, 0.5, 0.5]], "relaxed_in": "r²SCAN", "starting_structure": "a calculated one from the Open Quantum Materials Database"}, "values": {"mean_charges_e": {"Y": 1.71, "Pd": -1.08, "Ag": -0.68, "In": 0.06}, "mean_basin_volumes_Å3": {"Y": 14.8, "Pd": 23.1, "Ag": 21.6, "In": 21.0}}, "ground_state": {"method": "r²SCAN", "program": "our DFT code", "energy_above_hull_meV_per_atom": 60, "magnetic_order": "none"}, "run_times": {"this_property": ["Our DFT code, r²SCAN single point with Bader charges (4 atoms, 14×14×14 k-mesh): 13 s on 4 vCPUs (AMD EPYC)."]}}